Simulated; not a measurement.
{"formula": "Zr2PdPtCu2In2", "space_group": "P-4m2", "property": "Bader charges", "method": {"name": "r²SCAN, with Bader's analysis of the density", "program": "our DFT code", "known_error": "In our tests on over 100 crystals, our DFT code's and VASP's mean charges of an element differed by 0.01 e in the median, and by about 0.3 e at most, in perchlorates, where our DFT code's match a calculation with all the electrons."}, "notes": ["A Bader charge is not an oxidation state: in a salt it's usually smaller, and in an alloy it also counts how the atoms share the space.", "Our own script averages the atoms' charges, and gives any maximum of the density on a bond between two like atoms of a non-metal or metalloid to those atoms.", "Electrons between the atoms, as in an electride, count as an atom's unless the density has a maximum there.", "The values leave out spin–orbit coupling."], "values": {"mean_charges_e": {"Zr": 1.63, "Pd": -1.19, "Pt": -1.63, "Cu": -0.44, "In": 0.23}, "mean_basin_volumes_Å3": {"Zr": 13.8, "Pd": 20.5, "Pt": 23.2, "Cu": 15.2, "In": 17.8}}, "structure": {"cell": {"a": 4.597, "c": 6.505}, "sites": [["Zr", "2g", 0, 0.5, 0.2541], ["Pd", "1a", 0, 0, 0], ["Pt", "1c", 0.5, 0.5, 0.5], ["Cu", "1b", 0.5, 0.5, 0], ["Cu", "1d", 0, 0, 0.5], ["In", "2g", 0, 0.5, 0.7551]], "relaxed_in": "r²SCAN", "starting_structure": "a calculated one from the Open Quantum Materials Database"}, "ground_state": {"method": "r²SCAN", "program": "our DFT code", "energy_above_hull_meV_per_atom": 28, "magnetic_order": "none"}, "run_times": {"this_property": ["Our DFT code, r²SCAN single point with Bader charges (8 atoms, 640 k-points): 44 s on 4 vCPUs (Intel Xeon)."]}}